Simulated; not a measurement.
{"formula": "Fe2Pt3Ag", "space_group": "P4/mmm", "property": "Bader charges", "method": {"name": "r²SCAN, with Bader's analysis of the density", "program": "our DFT code", "known_error": "In our tests on over 100 crystals, our DFT code's and VASP's mean charges of an element differed by 0.01 e in the median, and by about 0.3 e at most, in perchlorates, where our DFT code's match a calculation with all the electrons."}, "notes": ["Sites are numbered by element in the order of the structure's list, and are given only where an element's atoms differ by 0.05 e or more.", "A Bader charge is not an oxidation state: in a salt it's usually smaller, and in an alloy it also counts how the atoms share the space.", "Our own script averages the atoms' charges, and gives any maximum of the density on a bond between two like atoms of a non-metal or metalloid to those atoms.", "Electrons between the atoms, as in an electride, count as an atom's unless the density has a maximum there.", "The values leave out spin–orbit coupling.", "The remaining notes are on the crystal's structure and ground state.", "r²SCAN puts the magnetic metals Cr, Fe and Co too low in energy beside many of their compounds, so one that has been made can seem unstable, most of all where that element is among its competing phases.", "r²SCAN can give a metal moments that are too large, or that the real one lacks, and can choose the wrong order."], "caution": "The crystal's structure or ground state is in some doubt; see the notes after the results.", "values": {"mean_charges_e": {"Fe": 0.84, "Pt": -0.63, "Ag": 0.2}, "charges_of_unlike_sites_e": {"Pt1": -0.79, "Pt2": -0.55}, "mean_basin_volumes_Å3": {"Fe": 9.8, "Pt": 17.9, "Ag": 14.9}}, "structure": {"cell": {"a": 2.776, "c": 11.435}, "sites": [["Fe", "2g", 0, 0, 0.1605], ["Pt", "1c", 0.5, 0.5, 0], ["Pt", "2h", 0.5, 0.5, 0.3131], ["Ag", "1b", 0, 0, 0.5]], "relaxed_in": "r²SCAN", "starting_structure": "a calculated one from the Alexandria database"}, "ground_state": {"method": "r²SCAN", "program": "our DFT code", "energy_above_hull_meV_per_atom": 18, "magnetic_order": "ferromagnetic", "kind_of_order_is_decided_in_this_method": false}, "notes_on_the_results": {"notes": ["The remaining notes are on the crystal's structure and ground state.", "The magnetic order is undecided, since the lowest states are too close to rank with confidence."]}, "run_times": {"this_property": ["Our DFT code, r²SCAN single point with Bader charges (6 atoms, 1,568 k-points, spin-polarised): 74 s on 4 vCPUs (AMD EPYC)."]}}